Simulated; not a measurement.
{"layers_of": "RhCp", "formula": "RhC5H5", "series": "Only the coverage changes.", "abbreviations": {"Cp": "cyclopentadienyl, C5H5"}, "face": "Rh(100)", "about": "Part of a network of reactions for the thermal atomic layer deposition of Rh on itself. The slab was cut from the crystal at rev-vdW-DF2's lattice (a = 3.811 Å), and is 7.6 Å thick, with its lowest 60% of atoms held. In rev-vdW-DF2 its surface energy is 14% above that of the lowest face that was tried, (111). In rev-vdW-DF2's tests of this slab with Cl, CO and an adatom, a finer k-mesh than the energies' moved an energy of adsorption by up to 0.01 eV (0.6%), a wider cell (where the site was the same) by 0.007 eV (0.4%), and more held layers by 0.02 eV (1.1%), where the percentages are of those energies' mean size.", "method": "Plane-wave PAW DFT in our DFT code. rev-vdW-DF2 made the structures and vibrations, from starts that learned potentials proposed, and r²SCAN+rVV10, optB88-vdW and RPBE are single points on those structures. optB88-vdW is close kin to rev-vdW-DF2, so their agreement shows little. RPBE has no dispersion, so it binds large fragments too weakly, to the slab and to each other. A star marks what is adsorbed. Energies are electronic, with no zero-point energy unless they say so. PET-MAD ran with D3 dispersion. The slab is Rh125, with its lowest 75 atoms held, in a cell of 1.82 nm² by 27.5 Å, with a dipole correction. Its k-mesh is 2×2 shifted for structures and 3×3 shifted for energies, which are extrapolated from a Gaussian smearing of 0.2 eV. Each energy had a search for lower electronic states. rev-vdW-DF2's also tested for a magnet, and the other methods have spin only where it found one. Each layer is the lowest that was found with every copy whole and touching the slab, and with no atom of the slab over about 1.8 Å from its site. It has to repeat with the cell, so an order that doesn't fit is missed. Copies may not come within bonding distance, of about 1.25 single bonds, except by metal, Si or B atoms, or as bare P. Nothing here tests a layer against breaking up, or against a compound of the film. The cell holds only a few copies, and some counts can't pack evenly in it. So where the binding jumps, and by how much, depends on the cell as well as on the ligand. ", "known_errors": ["Against 9 binding energies of H, O and small molecules on Ru, Rh and Ir, derived from measurements, the mean absolute error was 0.33 eV (29% of the mean size) in rev-vdW-DF2, 0.49 (43%) in r²SCAN+rVV10, 0.33 (29%) in optB88-vdW and 0.29 (25%) in RPBE. In rev-vdW-DF2, all of them were too strong. RPBE's error is mostly that of NH₃ and two alkanes, which it binds too weakly or not at all. In rev-vdW-DF2, 7 differences between them of over 0.2 eV (0.61 on average) were 25% off, and 100% had the right sign. So rev-vdW-DF2 missed our pass mark (0.2 eV and 25%, with differences under 50% off and 85% right in sign). Trends between faces are barely tested. No measured case had a halogen, a precursor or a large ligand, or was on Mo or a compound.", "Against the 7 densest layers seen in vacuum on Ru and Rh, the mean absolute error was 0.10 of a layer (17% of the mean size) in rev-vdW-DF2, 0.14 (23%) in r²SCAN+rVV10, 0.10 (17%) in optB88-vdW and 0.08 (14%) in RPBE. Ours end where one more molecule binds by under 30 kT, partly at assumed temperatures, and Cl's and Br's were 56% and 31% too dense in rev-vdW-DF2, though slow sticking may limit the measured ones. Against 2 measured falls of binding with coverage on Ru, the mean absolute error was 0.18 eV (41% of the mean size) in rev-vdW-DF2, 0.15 (34%) in r²SCAN+rVV10, 0.18 (40%) in optB88-vdW and 0.07 (16%) in RPBE. So rev-vdW-DF2 met our pass mark (20% in the layers, and 0.2 eV and 50% in the falls). No measured case was of a large ligand, or on Mo or a compound.", "For 42 random fragments and faces, a search twice as long from another seed differed by 0.010 eV a copy on average over 216 counts (4% of their mean change with coverage), and 0.24 at worst, where no atom of the slab had moved by over 0.8 Å. Where one had, it was 0.037 eV a copy on average over 69 counts (11% of their mean change with coverage), and 0.23 at worst.", "In 54 random cases with no spin in the narrower cells, VASP's r²SCAN+rVV10 gave the changes in a copy's mean energy with coverage within 0.011 eV of this program's on average (2.4% of their mean size), and 0.05 eV at worst."], "search": "At each count the learned potential PET-MAD began 48 to 112 relaxations, of ordered and random arrangements and of changes to the lowest. Another learned potential also ranked the lowest, with short anneals. DFT relaxed up to 4 of each count, and a lower one may exist.", "reaction": "Rh(solid) + 5 CH4(g) → Rh(Cp)* + 7.5 H2(g)", "how_to_read": "A further copy's energy is the mean for those added since the row before. Structures have z from the clean slab's highest atom, and leave out H. Distances between copies leave out H.", "clean_face_in_rev-vdW-DF2": {"sides_Å": [[13.48, 0.0], [0.0, 13.48]], "repeats_of_its_smallest_cell": 25, "work_function_eV": 5.37, "highest_atoms_Å": "Rh 1.35 1.35 -1.83; Rh 1.35 4.04 -1.83; Rh 1.35 6.74 -1.83; Rh 1.35 9.43 -1.83; Rh 1.35 12.13 -1.83; Rh 4.04 1.35 -1.83; Rh 4.04 4.04 -1.83; Rh 4.04 6.74 -1.83; Rh 4.04 9.43 -1.83; Rh 4.04 12.13 -1.83; Rh 6.74 1.35 -1.83; Rh 6.74 4.04 -1.83; Rh 6.74 6.74 -1.83; Rh 6.74 9.43 -1.83; Rh 6.74 12.13 -1.83; Rh 9.43 1.35 -1.83; Rh 9.43 4.04 -1.83; Rh 9.43 6.74 -1.83; Rh 9.43 9.43 -1.83; Rh 9.43 12.13 -1.83; Rh 12.13 1.35 -1.83; Rh 12.13 4.04 -1.83; Rh 12.13 6.74 -1.83; Rh 12.13 9.43 -1.83; Rh 12.13 12.13 -1.83; Rh 0.00 0.00 0.00; Rh 0.00 2.70 0.00; Rh 0.00 5.39 0.00; Rh 0.00 8.09 0.00; Rh 0.00 10.78 0.00; Rh 2.69 0.00 0.00; Rh 2.69 2.70 0.00; Rh 2.70 5.39 0.00; Rh 2.70 8.09 0.00; Rh 2.69 10.78 0.00; Rh 5.39 0.00 0.00; Rh 5.39 2.70 0.00; Rh 5.39 5.39 0.00; Rh 5.39 8.09 0.00; Rh 5.39 10.78 0.00; Rh 8.09 0.00 0.00; Rh 8.09 2.70 0.00; Rh 8.09 5.39 0.00; Rh 8.09 8.09 0.00; Rh 8.09 10.78 0.00; Rh 10.78 0.00 0.00; Rh 10.78 2.70 0.00; Rh 10.78 5.39 0.00; Rh 10.78 8.09 0.00; Rh 10.78 10.78 0.00"}, "layers": [{"copies": 1, "per_nm²": 0.6, "each_further_copy_eV": {"rev-vdW-DF2": 4.39, "r²SCAN+rVV10": 4.83, "optB88-vdW": 4.45, "RPBE": 6.27, "range": "1.88 eV, 38% of their mean size (0.44 eV without RPBE)", "signs": "agree"}, "in_rev-vdW-DF2": {"copies_by_their_bonds": {"C to 1 Rh (×4); Rh to 4 Rh": 1}, "bonds_to_the_slab_Å": {"C–Rh": "2.11 to 2.25", "Rh–Rh": "2.47 to 2.67"}, "mean_bader_charge_e": -0.16, "work_function_eV": 4.83, "largest_move_of_a_slab_atom_Å": 0.19, "structure_Å": "Rh 4.04 9.14 1.71; C 4.78 13.18 2.01; C 3.30 13.18 2.01; C 2.86 11.78 2.20; C 4.04 10.98 2.55; C 5.23 11.78 2.20"}}, {"copies": 2, "per_nm²": 1.1, "each_further_copy_eV": {"rev-vdW-DF2": 4.44, "r²SCAN+rVV10": 5.0, "optB88-vdW": 4.31, "RPBE": 5.04, "range": "0.73 eV, 16% of their mean size (0.69 eV without RPBE)", "signs": "agree"}, "mean_of_all_copies_eV": {"rev-vdW-DF2": 4.42, "r²SCAN+rVV10": 4.91, "optB88-vdW": 4.38, "RPBE": 5.65}, "in_rev-vdW-DF2": {"copies_by_their_bonds": {"Rh to 4 Rh": 2}, "bonds_to_the_slab_Å": {"Rh–Rh": "2.58 to 2.60"}, "to_the_nearest_other_copy_Å": "3.97", "mean_bader_charge_e": 0.19, "work_function_eV": 4.45, "largest_move_of_a_slab_atom_Å": 0.04, "structure_Å": "Rh 4.03 4.06 1.77; C 3.84 5.29 3.59; C 2.83 4.27 3.61; C 3.48 3.00 3.65; C 4.89 3.23 3.66; C 5.12 4.64 3.62; Rh 6.75 12.12 1.77; C 7.15 13.24 3.64; C 5.78 12.84 3.65; C 5.74 11.41 3.63; C 7.09 10.93 3.60; C 7.97 12.06 3.61"}}, {"copies": 3, "per_nm²": 1.7, "each_further_copy_eV": {"rev-vdW-DF2": 4.36, "r²SCAN+rVV10": 4.67, "optB88-vdW": 4.58, "RPBE": 7.12, "range": "2.76 eV, 53% of their mean size (0.31 eV without RPBE)", "signs": "agree"}, "mean_of_all_copies_eV": {"rev-vdW-DF2": 4.4, "r²SCAN+rVV10": 4.83, "optB88-vdW": 4.45, "RPBE": 6.14}, "in_rev-vdW-DF2": {"copies_by_their_bonds": {"C to 1 Rh (×4); Rh to 4 Rh": 1, "C to 2 Rh (×2); Rh to 4 Rh": 1, "Rh to 4 Rh": 1}, "bonds_to_the_slab_Å": {"C–Rh": "2.10 to 2.51", "Rh–Rh": "2.52 to 2.68"}, "to_the_nearest_other_copy_Å": "2.60 to 2.75", "contacts_of_bonding_length_between_copies": {"Rh–Rh": 2}, "mean_bader_charge_e": -0.08, "work_function_eV": 4.1, "largest_move_of_a_slab_atom_Å": 0.25, "structure_Å": "Rh 1.34 9.29 1.75; C 0.60 13.25 2.00; C 2.09 13.26 2.00; C 2.54 11.87 2.24; C 1.36 11.09 2.66; C 0.16 11.86 2.24; Rh 1.34 6.69 1.82; C -0.19 4.23 1.97; C -1.20 5.30 1.93; C -0.69 6.38 2.81; C 0.44 5.89 3.55; C 0.88 4.70 2.87; Rh 4.09 6.75 1.90; C 4.77 8.04 3.58; C 3.72 7.20 4.06; C 4.15 5.83 3.94; C 5.48 5.83 3.40; C 5.86 7.20 3.17"}}, {"copies": 4, "per_nm²": 2.2, "each_further_copy_eV": {"rev-vdW-DF2": 4.83, "r²SCAN+rVV10": 5.42, "optB88-vdW": 4.67, "RPBE": 5.69, "range": "1.02 eV, 20% of their mean size (0.75 eV without RPBE)", "signs": "agree"}, "mean_of_all_copies_eV": {"rev-vdW-DF2": 4.51, "r²SCAN+rVV10": 4.98, "optB88-vdW": 4.5, "RPBE": 6.03}, "in_rev-vdW-DF2": {"copies_by_their_bonds": {"Rh to 4 Rh": 3, "C to 2 Rh (×2); Rh to 4 Rh": 1}, "bonds_to_the_slab_Å": {"C–Rh": "2.17 to 2.52", "Rh–Rh": "2.58 to 2.70"}, "to_the_nearest_other_copy_Å": "2.76 to 4.09", "contacts_of_bonding_length_between_copies": {"Rh–Rh": 2}, "mean_bader_charge_e": 0.05, "work_function_eV": 3.92, "largest_move_of_a_slab_atom_Å": 0.17, "structure_Å": "Rh 12.12 12.14 1.86; C 10.61 9.65 1.97; C 9.56 10.67 1.91; C 10.02 11.78 2.77; C 11.14 11.34 3.55; C 11.65 10.17 2.88; Rh 1.40 12.05 1.91; C 3.15 12.53 3.22; C 3.08 11.11 3.03; C 1.84 10.65 3.58; C 1.15 11.79 4.11; C 1.97 12.95 3.89; Rh 12.08 1.42 1.91; C 12.29 3.31 3.09; C 10.95 2.82 3.25; C 11.02 1.54 3.88; C 12.40 1.24 4.11; C 13.19 2.33 3.63; Rh 6.73 6.72 1.78; C 7.45 7.65 3.69; C 6.02 7.68 3.67; C 5.55 6.32 3.61; C 6.70 5.46 3.59; C 7.87 6.28 3.64"}}, {"copies": 5, "per_nm²": 2.8, "each_further_copy_eV": {"rev-vdW-DF2": 4.43, "r²SCAN+rVV10": 4.99, "optB88-vdW": 4.14, "RPBE": 5.13, "range": "0.99 eV, 21% of their mean size (0.85 eV without RPBE)", "signs": "agree"}, "mean_of_all_copies_eV": {"rev-vdW-DF2": 4.49, "r²SCAN+rVV10": 4.98, "optB88-vdW": 4.43, "RPBE": 5.85}, "in_rev-vdW-DF2": {"copies_by_their_bonds": {"Rh to 4 Rh": 5}, "bonds_to_the_slab_Å": {"Rh–Rh": "2.58 to 2.61"}, "to_the_nearest_other_copy_Å": "3.54 to 4.07", "mean_bader_charge_e": 0.08, "work_function_eV": 4.09, "largest_move_of_a_slab_atom_Å": 0.05, "structure_Å": "Rh 4.08 4.05 1.78; C 5.05 3.09 3.55; C 5.40 4.48 3.51; C 4.19 5.24 3.65; C 3.10 4.32 3.76; C 3.64 2.99 3.70; Rh 1.37 9.39 1.78; C 1.79 8.04 3.48; C 2.62 9.20 3.59; C 1.76 10.34 3.77; C 0.41 9.87 3.76; C 0.43 8.45 3.58; Rh 12.12 1.34 1.77; C 11.85 2.47 3.66; C 10.94 1.37 3.63; C 11.70 0.15 3.60; C 13.09 0.51 3.61; C 13.18 1.94 3.64; Rh 9.42 6.78 1.77; C 10.47 6.40 3.72; C 9.15 5.85 3.78; C 8.21 6.93 3.62; C 8.96 8.14 3.46; C 10.35 7.81 3.53; Rh 6.70 12.12 1.78; C 7.06 13.24 3.67; C 7.65 11.94 3.79; C 6.60 10.97 3.68; C 5.37 11.68 3.50; C 5.65 13.08 3.50"}}, {"copies": 6, "per_nm²": 3.3, "each_further_copy_eV": {"rev-vdW-DF2": 4.76, "r²SCAN+rVV10": 5.13, "optB88-vdW": 5.03, "RPBE": 8.28, "range": "3.52 eV, 61% of their mean size (0.37 eV without RPBE)", "signs": "agree"}, "mean_of_all_copies_eV": {"rev-vdW-DF2": 4.54, "r²SCAN+rVV10": 5.01, "optB88-vdW": 4.53, "RPBE": 6.26}, "in_rev-vdW-DF2": {"copies_by_their_bonds": {"Rh to 4 Rh": 3, "C to 1 Rh (×2); Rh to 4 Rh": 1, "C to 1 Rh (×2); H to 1 Rh; Rh to 3 Rh": 1, "C to 2 Rh; H to 1 Rh; Rh to 4 Rh": 1}, "bonds_to_the_slab_Å": {"C–Rh": "2.09 to 2.50", "H–Rh": "1.96 to 1.99", "Rh–Rh": "2.52 to 3.06"}, "to_the_nearest_other_copy_Å": "2.13 to 3.52", "contacts_of_bonding_length_between_copies": {"C–Rh": 5, "Rh–Rh": 3}, "mean_bader_charge_e": -0.04, "work_function_eV": 3.86, "largest_move_of_a_slab_atom_Å": 0.19, "structure_Å": "Rh -1.41 9.35 1.89; C 0.24 7.11 2.20; C -0.27 5.73 2.04; C -1.58 5.66 2.75; C -1.74 6.88 3.50; C -0.65 7.82 3.14; Rh 10.17 6.89 2.05; C 7.39 6.08 2.05; C 8.47 6.00 3.06; C 8.69 7.30 3.62; C 7.86 8.30 2.93; C 7.07 7.54 1.93; Rh 9.40 9.42 1.88; C 9.57 11.42 2.67; C 10.77 11.97 1.97; C 11.94 11.36 2.66; C 11.47 10.49 3.70; C 10.00 10.52 3.70; Rh 6.74 1.38 1.81; C 7.89 1.82 3.67; C 6.82 2.76 3.52; C 5.59 2.04 3.58; C 5.90 0.66 3.76; C 7.32 0.53 3.83; Rh 1.29 1.34 1.81; C 1.11 0.21 3.73; C 2.23 1.10 3.83; C 1.75 2.44 3.71; C 0.33 2.38 3.54; C -0.07 1.01 3.55; Rh 3.93 9.52 1.82; C 4.56 8.98 3.95; C 4.81 10.37 3.70; C 3.55 10.99 3.39; C 2.53 9.98 3.44; C 3.16 8.74 3.79"}}, {"copies": 7, "per_nm²": 3.9, "each_further_copy_eV": {"rev-vdW-DF2": 5.55, "r²SCAN+rVV10": 6.06, "optB88-vdW": 5.47, "RPBE": 7.87, "range": "2.40 eV, 38% of their mean size (0.59 eV without RPBE)", "signs": "agree"}, "mean_of_all_copies_eV": {"rev-vdW-DF2": 4.68, "r²SCAN+rVV10": 5.16, "optB88-vdW": 4.66, "RPBE": 6.49}, "in_rev-vdW-DF2": {"copies_by_their_bonds": {"Rh to 4 Rh": 4, "C to 1 Rh (×2); Rh to 4 Rh": 1, "C to 1 Rh (×2); Rh to 2 Rh": 1, "C to 2 Rh; H to 1 Rh; Rh to 4 Rh": 1}, "bonds_to_the_slab_Å": {"C–Rh": "2.10 to 2.43", "H–Rh": "1.92", "Rh–Rh": "2.53 to 2.77"}, "to_the_nearest_other_copy_Å": "2.13 to 3.21", "contacts_of_bonding_length_between_copies": {"C–Rh": 5, "Rh–Rh": 4}, "mean_bader_charge_e": -0.04, "work_function_eV": 3.73, "largest_move_of_a_slab_atom_Å": 0.17, "structure_Å": "Rh -1.34 9.39 1.89; C 0.62 7.38 2.13; C 0.18 5.96 2.09; C -0.95 5.84 3.04; C -1.08 7.10 3.74; C -0.17 8.09 3.15; Rh 10.93 6.99 2.20; C 8.10 5.88 2.07; C 9.30 5.78 2.94; C 9.42 7.02 3.68; C 8.45 7.99 3.16; C 7.64 7.29 2.15; Rh 9.47 9.38 1.89; C 9.63 11.41 2.62; C 10.81 11.99 1.91; C 11.99 11.41 2.62; C 11.54 10.56 3.68; C 10.08 10.56 3.68; Rh 6.77 1.32 1.85; C 8.18 1.16 3.55; C 7.51 2.42 3.66; C 6.13 2.17 3.88; C 5.92 0.76 3.90; C 7.19 0.14 3.71; Rh 4.08 6.75 1.96; C 4.88 4.90 2.87; C 3.44 4.82 2.87; C 2.95 5.81 3.77; C 4.07 6.50 4.31; C 5.26 5.94 3.77; Rh 1.30 1.35 1.85; C 0.55 0.44 3.80; C 1.97 0.58 3.90; C 2.28 1.97 3.78; C 1.06 2.69 3.60; C -0.02 1.74 3.61; Rh 4.05 9.42 1.89; C 4.78 9.56 4.00; C 5.24 10.71 3.30; C 4.10 11.45 2.87; C 2.92 10.76 3.32; C 3.34 9.59 4.01"}}, {"copies": 8, "per_nm²": 4.4, "each_further_copy_eV": {"rev-vdW-DF2": 6.54, "r²SCAN+rVV10": 7.01, "optB88-vdW": 6.49, "RPBE": 8.74, "range": "2.25 eV, 31% of their mean size (0.52 eV without RPBE)", "signs": "agree"}, "mean_of_all_copies_eV": {"rev-vdW-DF2": 4.91, "r²SCAN+rVV10": 5.39, "optB88-vdW": 4.89, "RPBE": 6.77}, "in_rev-vdW-DF2": {"copies_by_their_bonds": {"Rh to 4 Rh": 5, "C to 2 Rh; H to 1 Rh; Rh to 4 Rh": 2, "C to 1 Rh (×3); Rh to 4 Rh": 1}, "bonds_to_the_slab_Å": {"C–Rh": "2.04 to 2.40", "H–Rh": "1.82 to 1.90", "Rh–Rh": "2.53 to 2.92"}, "to_the_nearest_other_copy_Å": "2.12 to 3.21", "contacts_of_bonding_length_between_copies": {"Rh–Rh": 4, "C–Rh": 5}, "mean_bader_charge_e": -0.05, "work_function_eV": 3.85, "largest_move_of_a_slab_atom_Å": 0.22, "structure_Å": "Rh -1.34 9.39 1.85; C 0.04 7.12 2.20; C -0.23 5.69 1.91; C -1.65 5.44 2.23; C -2.14 6.58 3.02; C -1.09 7.63 3.00; Rh 9.57 6.78 1.86; C 7.57 6.79 2.50; C 8.36 7.16 3.64; C 8.26 8.60 3.79; C 7.43 9.14 2.76; C 6.96 8.02 1.91; Rh 9.43 9.49 2.06; C 9.78 11.50 2.78; C 10.88 12.00 1.92; C 12.13 11.43 2.49; C 11.80 10.62 3.63; C 10.35 10.67 3.79; Rh 6.77 1.34 1.88; C 7.21 1.07 4.05; C 6.34 2.20 3.91; C 5.13 1.74 3.31; C 5.25 0.33 3.08; C 6.54 -0.08 3.55; Rh 3.89 6.68 1.99; C 4.78 4.88 2.94; C 3.36 4.72 2.79; C 2.72 5.65 3.66; C 3.74 6.37 4.35; C 5.01 5.90 3.91; Rh 1.31 1.32 1.86; C 0.90 0.09 3.69; C 2.05 0.87 4.00; C 1.68 2.24 3.95; C 0.30 2.32 3.60; C -0.18 0.99 3.43; Rh 3.69 9.37 1.98; C 4.00 9.53 4.24; C 4.25 10.81 3.67; C 3.06 11.25 3.01; C 2.06 10.25 3.19; C 2.63 9.19 3.94; Rh 9.43 1.51 1.79; C 9.48 3.61 3.83; C 10.32 2.46 3.53; C 10.44 1.72 4.78; C 9.72 2.38 5.74; C 9.11 3.55 5.16"}}, {"copies": 9, "per_nm²": 5.0, "each_further_copy_eV": {"rev-vdW-DF2": 8.31, "r²SCAN+rVV10": 9.21, "optB88-vdW": 7.79, "RPBE": 9.83, "range": "2.04 eV, 23% of their mean size (1.42 eV without RPBE)", "signs": "agree"}, "mean_of_all_copies_eV": {"rev-vdW-DF2": 5.29, "r²SCAN+rVV10": 5.81, "optB88-vdW": 5.21, "RPBE": 7.11}, "in_rev-vdW-DF2": {"copies_by_their_bonds": {"Rh to 4 Rh": 7, "C to 1 Rh (×2); Rh to 2 Rh": 1, "C to 1 Rh; Rh to 4 Rh": 1}, "bonds_to_the_slab_Å": {"C–Rh": "2.08 to 2.16", "Rh–Rh": "2.56 to 2.85"}, "to_the_nearest_other_copy_Å": "2.10 to 3.04", "contacts_of_bonding_length_between_copies": {"Rh–Rh": 7, "C–Rh": 2}, "mean_bader_charge_e": -0.03, "work_function_eV": 4.13, "largest_move_of_a_slab_atom_Å": 0.15, "structure_Å": "Rh 4.04 6.76 1.74; C 4.28 5.43 5.18; C 5.31 6.43 5.27; C 4.94 7.52 4.49; C 3.67 7.21 3.84; C 3.28 5.90 4.34; Rh 11.01 1.32 2.20; C 9.25 2.30 2.89; C 8.05 2.23 2.02; C 7.57 0.83 2.09; C 8.36 0.12 3.10; C 9.35 1.06 3.60; Rh 4.18 12.16 1.92; C 3.62 10.57 3.43; C 4.84 10.20 2.78; C 5.82 11.20 3.07; C 5.21 12.18 3.90; C 3.84 11.79 4.12; Rh 12.09 3.92 1.83; C 13.08 2.43 3.26; C 12.08 1.73 4.05; C 11.58 2.69 5.02; C 12.20 3.90 4.83; C 13.14 3.79 3.72; Rh -1.24 12.16 1.91; C 0.73 13.08 4.83; C 0.45 11.78 5.37; C 0.38 10.87 4.34; C 0.58 11.59 3.08; C 0.84 12.96 3.44; Rh 9.35 6.66 1.95; C 9.00 7.55 3.99; C 7.83 7.72 3.19; C 7.33 6.42 2.88; C 8.19 5.45 3.48; C 9.24 6.15 4.14; Rh 12.04 6.61 1.96; C 13.79 8.41 2.14; C 12.45 8.68 2.70; C 12.20 7.82 3.81; C 13.25 6.86 3.85; C 14.12 7.12 2.77; Rh 9.59 12.34 1.95; C 8.63 10.78 4.65; C 9.47 10.64 3.51; C 10.67 11.42 3.78; C 10.50 12.01 5.08; C 9.26 11.62 5.59; Rh 3.99 1.36 1.95; C 3.24 3.24 2.87; C 4.68 3.29 2.88; C 5.14 2.24 3.73; C 4.00 1.56 4.24; C 2.83 2.18 3.73"}}, {"copies": 10, "per_nm²": 5.5, "each_further_copy_eV": {"rev-vdW-DF2": 7.01, "r²SCAN+rVV10": 7.39, "optB88-vdW": 7.6, "RPBE": 10.92, "range": "3.91 eV, 48% of their mean size (0.59 eV without RPBE)", "signs": "agree"}, "mean_of_all_copies_eV": {"rev-vdW-DF2": 5.46, "r²SCAN+rVV10": 5.97, "optB88-vdW": 5.45, "RPBE": 7.49}, "in_rev-vdW-DF2": {"copies_by_their_bonds": {"C to 1 Rh; C to 2 Rh; H to 1 Rh; Rh to 4 Rh": 5, "Rh to 4 Rh": 5}, "bonds_to_the_slab_Å": {"C–Rh": "2.11 to 2.27", "H–Rh": "1.86", "Rh–Rh": "2.50 to 3.12"}, "to_the_nearest_other_copy_Å": "2.11", "contacts_of_bonding_length_between_copies": {"Rh–Rh": 5, "C–Rh": 10}, "mean_bader_charge_e": -0.09, "work_function_eV": 4.06, "largest_move_of_a_slab_atom_Å": 0.16, "structure_Å": "Rh 9.56 1.19 2.07; C 6.64 1.25 2.73; C 6.58 2.45 1.82; C 7.69 3.32 2.12; C 8.51 2.69 3.15; C 7.88 1.46 3.49; Rh 6.87 6.58 2.07; C 3.95 6.64 2.73; C 3.88 7.84 1.82; C 5.00 8.71 2.12; C 5.82 8.08 3.15; C 5.19 6.85 3.49; Rh 4.17 11.97 2.07; C 1.25 12.03 2.73; C 1.19 13.23 1.82; C 2.30 14.10 2.12; C 3.12 13.47 3.15; C 2.49 12.24 3.49; Rh 14.95 3.89 2.07; C 12.03 3.95 2.73; C 11.97 5.14 1.82; C 13.08 6.02 2.12; C 13.90 5.38 3.15; C 13.27 4.15 3.49; Rh 12.26 9.28 2.07; C 9.34 9.34 2.73; C 9.27 10.53 1.82; C 10.39 11.41 2.12; C 11.21 10.77 3.15; C 10.58 9.54 3.49; Rh 12.17 1.98 2.00; C 10.56 1.45 5.10; C 10.49 0.52 3.97; C 11.86 0.38 3.50; C 12.68 1.25 4.25; C 11.85 1.87 5.26; Rh 9.48 7.36 2.00; C 7.87 6.84 5.10; C 7.79 5.91 3.97; C 9.16 5.77 3.50; C 9.99 6.64 4.25; C 9.16 7.27 5.26; Rh 6.78 12.75 2.00; C 5.17 12.23 5.10; C 5.10 11.30 3.97; C 6.47 11.16 3.50; C 7.29 12.03 4.24; C 6.47 12.65 5.26; Rh 4.09 4.67 2.00; C 2.48 4.14 5.10; C 2.40 3.22 3.97; C 3.77 3.07 3.50; C 4.60 3.94 4.24; C 3.77 4.57 5.26; Rh 1.39 10.06 2.00; C -0.22 9.53 5.10; C -0.29 8.61 3.97; C 1.08 8.46 3.50; C 1.90 9.33 4.24; C 1.08 9.96 5.26"}}], "denser_layers": "The search stopped once further copies bound over 3.5 eV more weakly than a lone one on PET-MAD. The last rows may lie past any real saturation.", "unevenness": "In rev-vdW-DF2 these counts lie above patches of a thinner and a denser layer: 4 (0.20 eV a cell), 9 (0.65 eV a cell). Either the copies gather into islands, or the cell or the search missed a lower arrangement.", "lower_structures": ["In rev-vdW-DF2, with 8 in the cell, a start in which a copy broke up ended 0.30 eV a cell lower, so that layer is at best metastable.", "In rev-vdW-DF2, with 9 in the cell, a start in which a copy broke up ended 0.23 eV a cell lower, so that layer is at best metastable."], "whether_the_methods_agree_on_further_copies": {"margin_eV": 0.05, "on_each_member's_sign": {"agree": 10, "disagree": 0}, "on_each_pair's_order": {"agree": 34, "disagree": 11}}, "run_times": ["a search for a fragment's layers with the learned potential PET-MAD (246 atoms): 11,644 s on 16 vCPUs (AMD EPYC).", "anneals by molecular dynamics, and relaxations with a learned potential, and not DFT, 10 runs (136 to 235 atoms): 38 to 114 s each on one shared H100.", "relaxations with a learned potential, and not DFT, 10 runs (136 to 235 atoms): 1 to 4 s each on one shared H100.", "rev-vdW-DF2 relaxation of a slab in our DFT code, 37 runs (125 to 224 atoms): 209 to 3,694 s each on 16 vCPUs (AMD EPYC, Intel Xeon).", "a run of our DFT code that needed more memory, 7 runs (125 to 191 atoms): 215 to 1,071 s each on 16 vCPUs (AMD EPYC, Intel Xeon).", "rev-vdW-DF2 single point on a slab in our DFT code, with a search for lower electronic states, 11 runs (125 to 235 atoms): 419 to 1,826 s each on 32 vCPUs (AMD EPYC, Intel Xeon).", "r²SCAN+rVV10 single point on a slab in our DFT code, with a search for lower electronic states, 7 runs (125 to 191 atoms): 494 to 1,325 s each on 16 vCPUs (AMD EPYC, Intel Xeon).", "optB88-vdW single point on a slab in our DFT code, with a search for lower electronic states, 7 runs (125 to 191 atoms): 224 to 704 s each on 16 vCPUs (AMD EPYC, Intel Xeon).", "RPBE single point on a slab in our DFT code, with a search for lower electronic states, 7 runs (125 to 191 atoms): 101 to 418 s each on 16 vCPUs (AMD EPYC, Intel Xeon).", "rev-vdW-DF2 single point on a slab in our DFT code, with a search for lower electronic states (125 atoms): 273 s on 16 vCPUs (Intel Xeon).", "r²SCAN+rVV10 single point on a slab in our DFT code, with a search for lower electronic states, 4 runs (202 to 235 atoms): 333 to 553 s each on 32 vCPUs (AMD EPYC, Intel Xeon).", "optB88-vdW single point on a slab in our DFT code, with a search for lower electronic states, 4 runs (202 to 235 atoms): 131 to 254 s each on 32 vCPUs (AMD EPYC, Intel Xeon).", "RPBE single point on a slab in our DFT code, with a search for lower electronic states, 4 runs (202 to 235 atoms): 105 to 136 s each on 32 vCPUs (AMD EPYC).", "rev-vdW-DF2 relaxation of a slab in our DFT code, 2 runs (235 atoms): 411 to 621 s each on 32 vCPUs (AMD EPYC)."]}